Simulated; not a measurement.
{"formula": "Rb2LiVCl6", "space_group": "C2/m", "property": "dielectric response", "method": {"name": "r²SCAN+U (U = 1 eV on V) finite displacements for the vibrations and the Born charges, by forces and Berry phases, and HSE06 perturbation theory for the electronic permittivity, at 0 K, in its magnetic order", "program": "dft", "known_error": "In our tests of this method on magnetic insulators in which HSE06 gave a value, most of them with a U, the electronic permittivity was typically 5% from the measured one (12 crystals, whose mean errors reached 10%), and the static one typically 7% (15, many measured at room temperature, whose mean errors reached 21%)."}, "notes": ["Perturbation theory here doesn't take r²SCAN with spin, so the electronic permittivity is HSE06's, on the same structure.", "The indices and the reflectance, at normal incidence, hold well below the gap and above the vibrations, and the polarisability is by Clausius and Mossotti's relation. A single permittivity is a mean over directions, and the single index and the reflectance follow from the mean electronic permittivity. The principal indices are listed lowest first, and the birefringence is their spread.", "Tensors have x along a and y in the plane of a and b, and a Born tensor is that of the atom at its site's listed position, with a row for each direction of the field. An element's sites are numbered in the structure's order.", "The listed frequencies are harmonic, at Γ and transverse, with each degenerate set given once. Stability away from Γ wasn't calculated.", "The remaining notes are on the crystal's structure and ground state.", "In our tests on five chlorides and bromides, the gap in r²SCAN with a U was up to 1.5 eV too narrow.", "r²SCAN+U can choose the wrong magnetic order, or give one to a crystal that really has none.", "With a U, an order of the d orbitals can distort a crystal far more than it really does."], "caution": "Some of these results are doubtful; see the notes after them.", "values": {"static_permittivity": 8.49, "electronic_permittivity": 2.9, "ionic_permittivity": 5.59, "refractive_index": 1.7, "principal_refractive_indices": [1.698, 1.701, 1.709], "birefringence": 0.011, "reflectance_below_the_gap": 0.068, "electronic_polarisability_Å3_per_formula_unit": 23.3, "static_permittivity_tensor": [[8.2, 0, 0.01], [0, 8.06, 0], [0.01, 0, 9.21]], "electronic_permittivity_tensor": [[2.88, 0, 0.01], [0, 2.89, 0], [0.01, 0, 2.92]], "born_charges_e": [{"site": "Rb1", "mean": 1.26, "tensor": [[1.26, 0, 0], [0, 1.27, 0], [-0.01, 0, 1.24]]}, {"site": "Rb2", "mean": 1.31, "tensor": [[1.35, 0, 0.01], [0, 1.36, 0], [0, 0, 1.23]]}, {"site": "Li", "mean": 1.3, "tensor": [[1.17, 0, 0], [0, 1.17, 0], [0.01, 0, 1.55]]}, {"site": "V1", "mean": 3.15, "tensor": [[3.3, 0, -0.01], [0, 3.17, 0], [-0.03, 0, 2.97]]}, {"site": "V2", "mean": 2.86, "tensor": [[2.79, 0, 0.11], [0, 2.81, 0], [0.12, 0, 2.99]]}, {"site": "Cl1", "mean": -1.19, "tensor": [[-1.69, 0, -0.69], [0, -0.68, 0], [-0.6, 0, -1.2]]}, {"site": "Cl2", "mean": -1.1, "tensor": [[-1.38, 0, 0.47], [0, -0.71, 0], [0.35, 0, -1.22]]}, {"site": "Cl3", "mean": -1.18, "tensor": [[-0.97, -0.42, 0.34], [-0.39, -1.45, 0.59], [0.31, 0.56, -1.11]]}, {"site": "Cl4", "mean": -1.11, "tensor": [[-0.91, 0.28, -0.26], [0.25, -1.25, 0.43], [-0.21, 0.37, -1.18]]}], "infrared_active_frequencies_cm-1": [40, 41, 52, 59, 70, 70, 71, 72, 99, 100, 109, 111, 120, 132, 141, 159, 164, 176, 179, 180, 203, 215, 215, 248, 282, 298, 312, 324, 337, 359], "permittivity_that_each_adds": [0.01, 0.01, 0.18, 0.95, 0.66, 0.89, 0.36, 0.13, 0.0, 0.04, 0.01, 0.01, 0.0, 0.04, 0.03, 0.2, 0.16, 0.04, 0.02, 0.16, 0.11, 0.16, 0.18, 0.61, 0.28, 0.25, 0.04, 0.04, 0.02, 0.0], "other_optical_frequencies_cm-1": [28, 28, 38, 52, 56, 57, 60, 60, 60, 69, 77, 78, 155, 157, 159, 161, 166, 177, 179, 185, 209, 209, 238, 240, 283, 294, 331], "highest_polar_longitudinal_frequency_cm-1": 359}, "structure": {"cell": {"a": 12.209, "b": 7.045, "c": 12.38, "beta": 109.17}, "sites": [["Rb", "4i", 0.1258, 0, 0.3775], ["Rb", "4i", 0.2916, 0, 0.8728], ["Li", "4i", 0.4132, 0, 0.2381], ["V", "2a", 0, 0, 0], ["V", "2d", 0, 0.5, 0.5], ["Cl", "4i", 0.1986, 0, 0.1208], ["Cl", "4i", 0.382, 0, 0.6219], ["Cl", "8j", 0.042, 0.2407, 0.8826], ["Cl", "8j", 0.1189, 0.2621, 0.6203]], "relaxed_in": "r²SCAN+U (U = 1 eV on V)", "starting_structure": "a calculated one from the Materials Cloud three-dimensional crystals database, as copied in the data set Massive Atomic Diversity"}, "ground_state": {"method": "r²SCAN+U", "program": "dft", "energy_above_hull_meV_per_atom": 0, "magnetic_order": "ferromagnetic", "kind_of_order_is_decided_in_this_method": false}, "notes_on_the_results": {"notes": ["Of the 5.59 that the ions add to the mean permittivity, 0.95 comes from the vibration at 59 cm⁻¹ (kinetic energy 66% Rb and 26% Cl), 0.89 from that at 70 cm⁻¹ (61% Rb and 31% Cl) and 0.66 from that at 70 cm⁻¹ (54% Rb and 39% Cl). The lowest vibration that adds 0.1 or more is at 52 cm⁻¹ (93% Rb), and adds 0.18. The polar vibrations' mean frequency, weighted by what each adds and taken over inverse squares, is 83 cm⁻¹.", "The lowest optical vibration's kinetic energy is 85% Cl and 15% Rb, and the highest one's 56% V, 34% Cl and 10% Li.", "Where the gap without exact exchange is narrow or closed, as it is here, HSE06's electronic permittivity can be far off.", "The structure's symmetry forbids piezoelectricity.", "For comparison, the crystal was relaxed again and calculated wholly in PBEsol, with a U of 2.4 eV on V. Its volume there is 2.8% smaller. Its gap on the k-mesh is then 1.37 eV. That gives a mean electronic permittivity of 3.25 and a static one of 9.52, with the lowest vibration at 24 cm⁻¹. That relaxation, and any run in PBEsol with phonons or Berry phases, count in this record's times, but not in its values.", "The remaining notes are on the crystal's structure and ground state.", "The crystal's structure is within 0.1 Å of space group R-3m.", "The crystal's relaxation began in space group R-3m with 20 atoms in the primitive cell, and didn't keep that symmetry.", "The magnetic order is undecided, since the lowest states are too close to rank with confidence. The spins lie 7.0 Å or more apart and hardly couple, so they would be paramagnetic at all but the lowest temperatures.", "The gap depends on the order: in r²SCAN+U and on the same k-points, another state, with opposed spins and no net moment, has a gap that is 0.10 eV wider."]}, "run_times": {"this_property": ["r²SCAN+U finite-difference Γ-point phonons with their ground state (20 atoms, 64 k-points, spin-polarised): 89 min on 16 vCPUs (Intel Xeon).", "r²SCAN+U single point with Berry-phase polarisation, 37 runs (20 atoms, 108 k-points, spin-polarised): 26 s to 3.3 min each on 16 vCPUs, summing to 46 min.", "HSE06 single point (20 atoms, 18 k-points, spin-polarised): 4.9 min on 16 vCPUs (AMD EPYC).", "HSE06 DFPT permittivity and Born charges with their ground state (20 atoms, 18 k-points, further k-points of its own for the field's response, spin-polarised): 5.3 min on 32 vCPUs (AMD EPYC).", "PBEsol+U single point, 4 runs (20 atoms, spin-polarised): from 11 s (15 k-points, light settings) to 27 s (24 k-points) on 4 vCPUs (AMD EPYC), summing to 72 s.", "PBEsol+U search for the lowest filling of the orbitals, 2 runs (20 atoms, spin-polarised, light settings): 10 s (9 k-points) and 3.0 min (4 k-points) on 4 vCPUs (AMD EPYC).", "PBEsol+U relaxation, 2 runs (20 atoms, spin-polarised): 17 s (24 k-points, 6 steps) and 22 s (81 k-points, 2 steps) on 16 vCPUs (AMD EPYC).", "PBEsol+U single point with band energies, 2 runs (20 atoms, 81 k-points, spin-polarised): 18 s (bands at 10 k-points) and 26 s (bands at 55 k-points) on 16 vCPUs (AMD EPYC).", "PBEsol+U DFPT Γ-point phonons, permittivity and Born charges with their ground state (20 atoms, 64 k-points, 64-point k-mesh for the field's response in a reduced basis, spin-polarised): 39 min on 16 vCPUs (AMD EPYC).", "Together these used 51 vCPU-hours."]}}